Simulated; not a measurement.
{"film": "amorphous In–Ga–Zn oxide (In:Ga:Zn = 1:1:2)", "defect": "a doubly ionised oxygen vacancy", "series": "Oxygen vacancies in whole cells of amorphous In–Ga–Zn oxides, from film to film", "method": "Plane-wave PAW DFT in our DFT code, at the one k-point (¼, ¼, ¼) and at the film's own fixed lattice. r²SCAN found the structures, with the middle of a smooth cutoff at 330 eV in the searches and then at 540 eV. HSE06, DD-PBE0 and HISS are single points at those structures, at 510 eV. DD-PBE0 has 1/ε∞ = 0.28 of exact exchange, by the film's calculated ε∞, and HISS is a double range-separated hybrid. An even number of electrons was relaxed without spin, and then tested for a lower magnetic state in r²SCAN, but not in the hybrids. \"HSE06, relaxed\" has each structure converged again in HSE06. The search alone was at the k-point (½, ½, ½). A site is named by the metals about its O in the perfect film. A vacancy's site is the O's place that is left over when all O are matched to those by the least movement. The vacancy was relaxed at every O, and again with each near O halfway into it. Further starts came from a learned potential, which relaxed nine hard shakes at every O, and annealed the 16 lowest sites for 16 ps at up to 900 K. The neutral vacancy was relaxed at every O and about the lowest ionised forms, with metals drawn together, but had no anneal of its own, which may raise the level. A neutral form counts only if it keeps its electrons, though one that gives them to the conduction band may lie lower. A minimum or a hop wasn't kept if its atoms that move over 0.5 Å (16 or more, for a neutral form) form a chain across the cell, and so join their own images. A glass can relax for good when it's disturbed. So at low or limiting minima the defect was undone and the film relaxed, and any gain of over 0.05 eV was added back there, and at each minimum that is nearer to that film than to the first. That test can miss a gain, so a low site may still owe some of its depth to one. It can also find a gain that a form hadn't taken, which puts that form too high. A vacancy's O was put back in its own place and in other holes, 24 of them for the lowest sites. A minimum's chain across the cell was counted from the first film. But once the search had ended, up to two refused minima of charge +2 were tested further, if they lay over 0.05 eV under the lowest and had no chain as counted from a film that had relaxed for good. Each was kept if it stayed that low after more tests for a gain, and also after allowing for its change against plain vacancies in a cell four times as large. A gain that those tests found was also added back at any kept minimum that is nearer to its film than to every earlier one. The table's energies are r²SCAN single points at 540 eV on the search's structures. An O's lowest minimum may also be one that the search for hops came upon, and the low sites were searched hardest. The cell's lowest were relaxed again at 540 eV. A linear fit of ours, of the hybrids' energies to interatomic distances, then picked any further minima of charge +2 that a hybrid might put under the lowest, and up to three of those were converged too. One was passed over if it lay in another relaxed film, or if its own or a neighbour's undoing showed a gain in r²SCAN, or by that fit one of over half its depth in a hybrid. No value is the fit's. A formation energy has the Fermi level at the same method's conduction edge, with the atoms at rest, counts O from ½O₂ and H from ½H₂, and has Kumagai and Oba's correction for a charge's images, as the mean over the cell's converged structures at that charge. The level is the Fermi level at which the lowest forms that were found at the two charges tie, wherever they lie in the cell. It's counted from that edge, so one in the gap is negative. Lengths, charges and harmonic wavenumbers are r²SCAN's. In, Ga and Zn count as bonded to O within 2.65, 2.35 and 2.5 Å, and to H within 2.45, 2.2 and 2.25. A bond to O is broken or made if it passes that by 0.15 Å on both sides.", "film's_making": "The film is modelled by 8 cubic, periodic and stoichiometric cells of 162 atoms, with no surface and no hydrogen of their own. A learned potential cooled each from a melt, at 30 K/ps from 1,900 to 700 K, at no pressure. Most compositions were cooled more slowly, but those like this one then tend to crystallise. r²SCAN relaxed the cells to zero pressure, though a cube keeps a shear stress of about 1 GPa, and aged them: it put a vacancy (neutral, and +2) or a proton at each O, or a hydride beside each metal atom, relaxed, undid that and relaxed again, and kept any form that was over 0.04 eV lower with no O–O or metal–metal bond. A wider search can still find lower ones. A sputtered or ALD film isn't made so, and its structure may differ.", "known_errors": "In six cells of different compositions, r²SCAN's search for the ionised vacancy went on with more starts at every O, about 65% more hops and a longer anneal at 1,000 K, which lowered the lowest site in two, by 0.05 and 0.15 eV (2 and 10% of the long-range barrier). None of those cells was of lowered density. A minimum that is nearer to several relaxed films than to the first takes the greatest of their gains, which may be too much. At the search's own sites every method takes r²SCAN's gain, which the lowest has in about a third of the cells. Some of a site's depth in a hybrid may be a gain of the film's that r²SCAN lacks. The remaining tests were of defects at single sites in such films. Forms in five compositions were relaxed again in cells eight times as large, in r²SCAN at the lower cutoff and with no new search. Some bare vacancies then gave their electrons to the band, and fell by 0.4 to 1.5 eV (30% of r²SCAN's gap or more), so the small cell can hold forms that a film wouldn't. They were all three neutral ones whose filled level lay within 0.3 eV of the conduction edge, three of 13 from there to 0.7, and seven of nine at +1 within 0.6, but none of 13 deeper forms. With electrons kept at the defect, 39 levels moved by 0.05 eV (root mean square; 4% of that gap), and 81 formation energies by 0.06, but 20 others, in which more than five atoms move over 0.5 Å, by 0.18 (15%). At the same structures, 16 r²SCAN levels differed in VASP by 0.04 eV, and 40 formation energies by 0.07 (root mean squares; 3 and 5% of the gap). From each method's conduction edge, 29 levels lay on average 0.57 eV higher in r²SCAN than in the RPA with G₀W₀'s edge, and 0.40 higher in HSE06 (19 and 14% of G₀W₀'s gap). DD-PBE0's and HISS's differed from the RPA's by 2 and 5% of it (root mean squares), though their gaps are 17% wider.", "lab_check": "We found no measured thermodynamic level or formation energy of this defect in an amorphous film, so those and their trends with composition are unchecked. In crystalline ZnO, each method makes the vacancy deep, with no stable +1 charge, as is observed. Its filled level's depth there was 32% (1.0 eV) less than its absorption peak's energy in HSE06, which misses our bar of 0.8 eV, and 9 to 11% less in DD-PBE0 and HISS. With no bar set, 53 neutral vacancies' filled levels in amorphous InGaZnO₄ were compared with the mean optical depths of states in two sorts of transistor, which were put down to vacancies only by comparison with DFT. On average HSE06's were 17 and 31% too shallow, DD-PBE0's 36 and 13% too deep, and HISS's within 15%. HSE06's gap of amorphous InGaZnO₄ is 21% under measured ones, and DD-PBE0's and HISS's are 8 to 9% over.", "cell": {"name": "cell 3", "atoms": "In18 Ga18 Zn36 O90", "side_Å": 12.61, "film's_density_g/cm³": 5.67, "defects_per_cm³": "5e+20"}, "table_in_r²SCAN": {"columns": "the O that was taken out and its metals; after a plain relaxation, the O whose place is vacant, the furthest move of an atom in Å and the energy; and the energy of the lowest minimum that was found with the first O's place vacant. Energies are in eV, over the table's lowest.", "rows": ["72 Zn4 90 2.0 1.20 1.67", "73 GaZn3 73 1.5 2.82 2.82", "74 GaZn2 74 1.0 1.27 0.47", "75 Ga2Zn 75 1.1 2.12 2.12", "76 InZn3 76 1.2 0.68 0.63", "77 GaZn2 90 1.6 0.97 0.89", "78 InZn3 78 0.9 2.52 2.30", "79 In2GaZn 79 0.4 2.32 1.95", "80 Ga2Zn 80 1.0 0.86 0.64", "81 In2Ga 81 1.2 3.36 3.16", "82 In2Ga 82 0.8 2.55 2.55", "83 InGa2Zn 83 0.7 3.21 3.21", "84 Zn4 84 1.4 1.35 0.78", "85 In2Zn 119 1.6 0.97 1.95", "86 In2GaZn 86 0.7 2.22 1.63", "87 Ga2Zn 87 1.3 1.59 1.59", "88 InZn3 88 0.7 1.77 1.53", "89 InZn3 89 0.5 2.42 2.31", "90 InGaZn2 90 1.5 0.97 0.97", "91 In3Zn 91 0.6 1.74 1.74", "92 Ga2Zn2 92 1.4 1.42 1.27", "93 GaZn3 99 3.2 1.01 1.81", "94 In2GaZn 94 0.4 0.75 0.75", "95 InGaZn 95 0.8 2.08 2.08", "96 In2Zn2 96 0.8 1.95 1.81", "98 InGaZn2 90 2.4 0.98 2.02", "99 InGa2 99 1.2 1.01 1.01", "100 In2Zn2 100 0.4 2.50 1.87", "101 In3Ga 101 1.1 2.55 2.55", "102 InGaZn 102 1.3 0.94 0.91", "103 In2GaZn 103 1.4 2.29 2.29", "104 InGaZn 104 1.0 0.90 0.39", "105 GaZn3 105 0.9 2.74 2.04", "106 In3Zn 106 0.8 2.85 2.85", "107 In2Zn2 107 1.2 2.54 2.53", "108 InGaZn 108 1.2 1.68 1.68", "109 In2Zn2 109 0.5 2.60 2.60", "110 Ga2Zn 110 1.3 1.06 0.84", "111 InZn2 111 0.8 1.53 1.29", "112 GaZn2 112 0.9 1.36 1.07", "113 Ga2Zn 108 2.8 1.68 none", "114 Zn4 114 1.1 1.14 0.96", "115 In2Ga 115 0.8 1.23 1.23", "116 InGaZn2 116 1.2 1.70 1.69", "117 In2Zn 117 0.9 1.25 1.25", "118 GaZn3 118 0.8 1.55 1.52", "119 In2Ga 119 1.1 1.38 0.00", "120 InZn2 120 1.4 1.15 0.79", "121 InGa2Zn 121 1.3 2.03 1.75", "122 InGaZn2 122 0.6 1.17 0.47", "123 GaZn3 123 1.6 1.37 1.37", "124 GaZn3 124 0.8 2.25 1.70", "125 GaZn2 125 1.2 1.62 1.32", "126 InGaZn2 126 0.8 2.04 2.04", "127 InGaZn2 127 1.1 1.64 1.55", "128 In2Ga 128 0.9 2.18 2.18", "129 In4 129 1.0 1.72 1.72", "130 InGaZn 130 0.8 1.87 1.87", "131 Ga2Zn2 131 1.1 2.23 2.23", "132 Ga2Zn 132 1.1 2.07 2.07", "133 In2Zn2 133 0.9 2.74 2.74", "134 InGaZn 134 1.1 1.51 1.51", "136 InGaZn 136 1.0 2.35 1.88", "137 InGa2 137 1.0 1.32 1.32", "138 InZn3 138 0.8 1.66 1.66", "139 In2GaZn 139 0.6 1.47 1.31", "140 InZn2 140 1.0 2.49 2.25", "141 GaZn3 141 0.8 1.50 0.71", "142 InGaZn 142 1.0 0.87 0.42", "143 Ga3 119 2.8 0.97 none", "144 InZn3 144 0.6 2.63 2.46", "145 In2Zn2 145 0.7 1.87 1.86", "146 InZn3 146 0.8 1.96 1.96", "147 GaZn3 147 1.1 1.31 1.20", "148 In2Zn2 148 1.1 1.70 1.70", "149 In2Zn2 149 1.2 1.29 1.29", "150 In2GaZn 94 2.3 0.75 0.95", "151 Ga2Zn2 151 1.4 1.50 1.50", "152 Ga2Zn 152 1.1 1.39 1.39", "153 In3Zn 94 2.8 0.75 1.89", "154 In2GaZn 154 1.1 3.02 3.02", "155 InGaZn2 155 0.6 0.96 0.95", "156 In2Zn 156 1.4 1.33 0.82", "157 Zn4 157 1.2 1.36 1.32", "158 In3Zn 158 1.3 1.91 1.91", "159 GaZn2 159 0.9 1.46 0.50", "160 GaZn3 160 1.1 0.21 0.16", "161 GaZn2 161 1.5 1.60 1.60"], "after_a_plain_relaxation": {"mean_eV": 1.69, "standard_deviation_eV": 0.65, "mean_by_metals_eV": {"In2Zn": "1.19 at 3 sites", "Zn4": "1.26 at 4 sites", "InGaZn2": "1.35 at 7 sites", "GaZn2": "1.38 at 6 sites", "InGaZn": "1.53 at 8 sites", "Ga2Zn": "1.54 at 7 sites", "GaZn3": "1.64 at 9 sites", "Ga2Zn2": "1.72 at 3 sites", "InZn2": "1.72 at 3 sites", "In3Zn": "1.81 at 4 sites", "In2GaZn": "1.83 at 7 sites", "InZn3": "1.95 at 7 sites", "In2Ga": "2.14 at 5 sites", "In2Zn2": "2.15 at 8 sites"}}}, "O_whose_plain_relaxation_failed_or_spanned_the_cell": {"GaZn3": 1, "InGa2Zn": 1}, "cell's_gap_eV": {"r²SCAN": 1.29, "HSE06": 2.4, "DD-PBE0": 3.38, "HISS": 3.33, "HSE06, relaxed": 2.46}, "lowest_at_charge_+2": [{"site": "O 119 (In2Ga)", "its_metals_in_the_perfect_film_(and_how_many_O_each_has)": "Ga at 1.88 Å (5 O), In at 2.05 Å (5 O), In at 2.07 Å (5 O)", "film's_change": {"furthest_move": "Zn by 1.86 Å", "move_over_0.5_Å": "7 Zn, 1 Ga, 11 O and 3 In", "bonds_broken": "3 In–O, 4 Ga–O and 10 Zn–O", "bonds_made": "6 In–O, 4 Ga–O and 9 Zn–O"}, "atoms_within_3.5_Å_xyz": "In 1.07 -0.03 -0.96; O -0.96 0.54 -1.32; O 0.24 -2.07 -0.15; O 1.87 -0.23 0.93; In -1.79 0.83 0.74; Ga 1.02 -1.79 1.53; O -1.83 -1.00 1.66; Zn -1.59 -2.47 0.43; O 1.42 1.81 -2.05; O -0.26 1.34 2.77; Zn -1.98 -0.88 -2.26; O 1.98 -1.01 -2.60; O -1.58 2.87 1.00", "formation_energy_eV": {"r²SCAN": 1.87, "HSE06": 1.97, "DD-PBE0": 2.81, "HISS": 2.8, "HSE06, relaxed": 2.08}}, {"site": "O 160 (GaZn3)", "its_metals_in_the_perfect_film_(and_how_many_O_each_has)": "Ga at 1.87 Å (4 O), Zn at 1.98 Å (4 O), Zn at 2.13 Å (5 O), Zn at 2.21 Å (5 O)", "film's_change": {"furthest_move": "In by 1.11 Å", "move_over_0.5_Å": "2 In, 4 O, 1 Ga and 3 Zn", "bonds_broken": "3 In–O and 4 Zn–O", "bonds_made": "4 In–O, 1 Ga–O and 3 Zn–O"}, "atoms_within_3.5_Å_xyz": "O 0.47 -1.70 -0.40; Zn -2.10 -0.35 -0.62; Zn -0.84 -2.00 0.93; Zn 2.20 -1.03 -0.27; O -1.57 0.70 -2.10; O 2.57 0.79 -0.65; O -2.40 -0.75 1.35; Ga 2.09 1.87 0.69; O -0.69 1.09 2.87; O 0.11 -1.76 2.75; O 2.21 0.97 2.28; Zn 0.92 -0.06 3.20; Ga -2.37 0.91 2.19; O -2.34 -2.36 -0.72; Zn -1.12 2.58 -2.00; O 0.94 3.25 0.87", "formation_energy_eV": {"r²SCAN": 2.03, "HSE06": 2.22, "DD-PBE0": 3.08, "HISS": 3.23, "HSE06, relaxed": 2.31}}], "lowest_at_charge_0,_from_210_starts": [{"site": "O 146 (InZn3)", "trapped_electrons": {"of_the_highest_filled_level": "In with 3 O has 23% (and gains 0.69 e), Zn with 3 O has 20% (and gains 0.36 e)", "closest_of_those_metals": "In–Zn at 2.50 Å, against 2.94 in the perfect film"}, "film's_change": {"furthest_move": "Zn by 0.65 Å", "move_over_0.5_Å": "1 Zn", "bonds_made": "1 Zn–O"}, "atoms_within_3.5_Å_xyz": "Zn 1.10 0.94 0.87; In 1.30 -0.04 -1.42; Zn -1.31 -2.00 0.64; Zn -1.92 0.96 1.56; O -0.16 1.37 2.35; O -2.72 -0.50 0.59; O 1.93 -0.53 2.08; O -1.59 -2.13 -1.47; O -0.02 -0.22 -3.08; O -0.82 -1.62 2.58; O 0.34 -3.18 0.49; O 2.01 2.62 0.52; Zn 1.73 -2.42 1.55; In -2.98 -0.57 -1.53; Zn 0.48 -0.24 3.42; O 2.24 -1.96 -1.83", "formation_energy_eV": {"r²SCAN": 2.61, "HSE06": 2.45, "DD-PBE0": 2.51, "HISS": 2.84, "HSE06, relaxed": 2.47}}, {"site": "O 150 (In2GaZn)", "trapped_electrons": {"of_the_highest_filled_level": "In with 3 O has 20% (and gains 0.63 e), In with 4 O has 15% (and gains 0.47 e)", "closest_of_those_metals": "In–In at 2.84 Å, against 3.47 in the perfect film"}, "film's_change": {"furthest_move": "In by 0.48 Å", "bonds_broken": "2 In–O"}, "atoms_within_3.5_Å_xyz": "In 0.69 -1.56 -0.10; In -0.47 0.08 1.91; Zn -2.05 0.39 -0.78; O -1.30 1.99 0.20; Ga 0.56 2.35 0.13; O 1.44 -1.02 -1.99; O 1.96 1.69 -0.80; O 0.89 1.75 1.91; O -2.55 -0.22 1.16; O -1.98 -1.40 -1.54; Zn 1.81 0.80 -2.50; O -0.66 -3.11 0.66; O 2.74 -2.01 0.51", "formation_energy_eV": {"r²SCAN": 2.9, "HSE06": 2.6, "DD-PBE0": 2.65, "HISS": 2.92, "HSE06, relaxed": 2.61}}], "level_(+2/0)_from_the_conduction_edge_eV": {"r²SCAN": 0.37, "HSE06": 0.24, "DD-PBE0": -0.15, "HISS": 0.02, "HSE06, relaxed": 0.19}, "methods_agree_on_its_sign": false, "notes": ["The defect was undone at 50 minima of charge +2, and gains of up to 0.28 eV were added back at 28 of all 582."], "run_times": ["rough r²SCAN relaxations of a search, in our DFT code, 117 runs (161 atoms): 235 to 2,859 s each on 4 vCPUs (AMD EPYC, Intel Xeon).", "relaxations with a learned potential, and not DFT, 2 runs (161 atoms): 72 to 75 s each on one shared H100.", "anneals by molecular dynamics, and relaxations with a learned potential, and not DFT, 2 runs (161 atoms): 275 to 364 s each on one shared H100.", "r²SCAN single points at the search's sites, with the search for lower states, in our DFT code, 6 runs (161 atoms): 1,453 to 5,008 s each on 8 vCPUs (AMD EPYC, Intel Xeon).", "r²SCAN relaxation and single point, in our DFT code, 10 runs (161 to 162 atoms): 167 to 430 s each on 8 vCPUs (AMD EPYC, Intel Xeon).", "single points in HSE06, DD-PBE0, HISS, with the search for lower states, in our DFT code, 12 runs (161 atoms): 597 to 2,183 s each on 16 vCPUs (AMD EPYC, Intel Xeon).", "HSE06 relaxation and single point, in our DFT code, 5 runs (161 atoms): 322 to 1,137 s each on 16 vCPUs (AMD EPYC, Intel Xeon).", "single points in HSE06, DD-PBE0, HISS, with the search for lower states, in our DFT code (162 atoms): 48 s on one H200.", "HSE06 relaxation and single point, in our DFT code (162 atoms): 26 s on one H200.", "rough r²SCAN relaxations of a search, in our DFT code (162 atoms): 47 s on 8 vCPUs (AMD EPYC).", "single points in r²SCAN, HSE06, DD-PBE0, HISS, with the search for lower states, in our DFT code (162 atoms): 102 s on one H200.", "single points in HSE06, with the search for lower states, in our DFT code (162 atoms): 33 s on one H200.", "single points in HSE06, DD-PBE0, HISS, with the search for lower states, in our DFT code, 7 runs (161 atoms): 38 to 57 s each on one H100.", "HSE06 relaxation and single point, in our DFT code, 4 runs (161 atoms): 27 to 56 s each on one H100.", "the whole cell's rough r²SCAN force constants, by finite differences, in our DFT code, 11 runs (161 atoms): 5,384 to 10,014 s each on 4 vCPUs (AMD EPYC, Intel Xeon).", "r²SCAN saddle search and single point, in our DFT code, 10 runs (161 atoms): 193 to 456 s each on 8 vCPUs (AMD EPYC, Intel Xeon).", "HSE06 saddle search and single point, in our DFT code, 6 runs (161 atoms): 563 to 3,293 s each on 16 vCPUs (AMD EPYC, Intel Xeon).", "the whole cell's rough r²SCAN force constants, by finite differences, in our DFT code, 5 runs (161 atoms): 126 to 163 s each on one H100.", "HSE06 saddle search and single point, in our DFT code, 4 runs (161 atoms): 26 to 39 s each on one H100.", "the molecule O₂ in each method, in our DFT code (2 atoms): 54 s on one H200."]}